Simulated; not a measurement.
{"formula": "La2Pd4GeP3", "space_group": "P4mm", "property": "optical response and colour of a metal", "method": {"name": "r²SCAN", "program": "dft", "known_error": "In our tests on 21 metals, its reflectance near 633 nm missed the measured one by 4 percentage points in the median, but by 19 to 28 in copper, TiN and AuAl₂, and in an earlier test by 38 in VN."}, "notes": ["The spectrum is that of independent particles, without local fields or spin–orbit coupling. The free electrons' damping isn't calculated, but taken as 0.1 eV. The transitions between bands are smeared by 0.1 eV, and their lifetimes, which would smooth peaks and dips, are left out.", "A reflectance is a flat surface's at normal incidence, and the colour is that of its mirror reflection in daylight. They and ε are means over polarisations. The film is free-standing and has that mean ε, and the sunlight is AM1.5G. The sphere is far smaller than the wavelength, and a value for a range is a mean over photon energy.", "r²SCAN misplaces the f levels of La, so the transitions from or to them are unreliable.", "The lowest plasmon is taken as the first energy at which ε₁ rises through zero with an ε₂ under 2, or under 5 if that zero is sharp. The strongest peak of energy loss can lie far higher. Over 8 eV ε₁ often grazes zero, so the plasmon can be many eV wide, and another zero could have counted. Its energy hasn't been tested against measurement."], "values": {"unscreened_plasma_energy_of_free_electrons_eV": 4.14, "least_unscreened_plasma_energy_over_polarisations_eV": 4.07, "polarisation_of_plasmon_and_onset": "none, as they are those of the mean ε", "lowest_plasmon_eV": 14.72, "interband_onset_eV": null, "reflectance_percent": {"450 nm": 44, "550 nm": 46, "633 nm": 43, "650 nm": 43}, "permittivity_at_633_nm": {"ε1": 2.3, "ε2": 12}, "interband_ε2": {"0.5 eV": 31, "0.75 eV": 21, "1 eV": 14, "1.25 eV": 17, "1.5 eV": 18, "2 eV": 12, "3 eV": 10, "5 eV": 8.7}, "colour_CIELAB": {"L*": 73, "a*": -3, "b*": 1, "C*": 3}, "sunlight_absorbed_by_an_opaque_piece_percent": 51, "daylight_through_a_10_nm_film_percent": 34, "width_of_hyperbolic_range_eV": 0.0, "absorption_of_a_small_sphere_in_water_um2_per_um3": {"400 to 700 nm": 17, "700 to 1350 nm": 8.2}, "mean_interband_ε2_from_800_to_2500_nm": 19}, "structure": {"cell": {"a": 4.245, "c": 10.037}, "sites": [["La", "1a", 0, 0, 0], ["La", "1b", 0.5, 0.5, 0.4869], ["Pd", "2c", 0.5, 0, 0.2402], ["Pd", "2c", 0.5, 0, 0.7538], ["Ge", "1a", 0, 0, 0.6153], ["P", "1a", 0, 0, 0.3779], ["P", "1b", 0.5, 0.5, 0.1085], ["P", "1b", 0.5, 0.5, 0.8819]], "relaxed_in": "r²SCAN", "starting_structure": "a calculated one, made by putting other elements into a structure from the Materials Project or the Crystallography Open Database and relaxing it with the learned potential PET-OMat"}, "ground_state": {"method": "r²SCAN", "program": "dft", "energy_above_hull_meV_per_atom": 31, "magnetic_order": "none"}, "notes_on_the_results": {"notes": ["The free electrons' plasma energy is 4.14 eV (4.1 across c and 4.3 along c). The mean ε₁ first rises through zero at 1.10 eV, but with an ε₂ of 16 that is too damped to count as a plasmon. The lowest zero that is sharp, or has little loss, is the plasmon at 14.72 eV.", "The mean ε₂ of the transitions between bands is already over 1 at 0.3 eV, the lowest energy that is looked at, so no onset is given. A clear window, in which it stays under 1 just above the plasmon, is looked for only where the plasmon lies under 5 eV.", "At 633 nm, by axis, ε is 6.7 + 9.1i across c and −6.4 + 18i along c. Depending on the polarisation, it reflects 34% across c and 60% along c, a contrast of 26 points.", "The absorption of a small sphere of it in water has no strong, clear peak between 0.5 and 5 eV, but rises to 43 μm² per μm³ by 5 eV. The sphere's plasmon needs ε₁ near −3.5 and a small ε₂.", "From 1.47 eV to 3.04 eV, ε₁ is negative for one polarisation and positive for another, and that is the widest of several such stretches. But to count as hyperbolic it has to be larger in size than ε₂ in both, and no such range is 0.05 eV wide. Within that stretch it comes nearest at 2.72 eV, where ε is 5.5 + 13i across c and −3.5 + 9.1i along c."]}, "run_times": {"this_property": ["r²SCAN single point with independent-particle optics (10 atoms, 294 k-points, 147-point k-mesh for the optics, 161 bands, k·p interpolation between the k-points): 2.0 min on 4 vCPUs (AMD EPYC)."]}}